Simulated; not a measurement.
{"film": "amorphous ZrSiO₄", "guest": "La", "method": "Plane-wave PAW DFT in our DFT code, at Γ, in fixed periodic cells with one added atom of the guest. Many starts were proposed by a learned potential, and r²SCAN found every structure here, with a cutoff of 330 eV, coarse grids and a held total spin. Energies are single points at those structures, with a free spin and the program's search for lower electronic states, in r²SCAN, r²SCAN+rVV10 and PBEsol at 570 eV, and in HSE06 and DD-PBE0 at 510 eV. (The cutoffs are smooth, and the program's warnings quote their upper ends, 10% higher.) Another method may prefer another site, spin or path than r²SCAN's. DD-PBE0 is PBE0 with 1/ε∞ of exact exchange, here 0.3. A full shell with a wide gap was tested for a magnetic state only in r²SCAN. There is no spin–orbit coupling, and no thermal or zero-point term. A cell's highest filled and lowest empty Kohn–Sham levels are given where they lie at the guest, shifted for its images, which can put them outside the gap.", "cells": "The film is modelled by 6 periodic cells, with no surface, which were chosen from 8 for a low energy, a wide gap and few dangling bonds. First the learned potential PET-MAD-S 1.6 quenched them from the melt at a median rate of about 70 K/ps, with springs to keep hot anions from pairing. r²SCAN, in an earlier build of our DFT code, then aged each by keeping whichever of over 100 local disturbances lowered it, and r²SCAN+rVV10 relaxed it to zero stress. This record uses 2 of them.", "check_against_measurements": "We found no measured energy of solution or charge level to check these against. Ten ions' bonds in silica, two silicate glasses and As₂Se₃ were a mean of 3.7% from those in X-ray absorption, and mostly too long, which missed our mark of 3%. The measured ions have compensating charges nearby, which these lack, and six are in a glass of another composition.", "known_errors": "Cells scatter by a median 0.14 eV, and in 10 trials another seed's first search moved the stablest energy by a mean of 0.15 eV (each about 6% of a typical one), and at worst by 0.65 eV. In cells four times as large, 9 energies at charge +1 moved by a mean of 0.02 eV (about 1%), 16 at +2 by 0.10 eV (2%), and 10 at higher charges by 0.25 eV (5%), and at worst by 0.53 eV. About a tenth of charged sites have a potential that is centred away from the guest, and can be further off. VASP's r²SCAN, at the same structures, differed from 21 energies of solution by a mean of 0.04 eV (1.5%). A search twice as hard found a site over 0.1 eV lower for 16 of 81 charges, and ended that much higher for 3. Real films have rarer and deeper sites, and other defects, than a few small cells do, and their density may differ.", "film_alone": {"atoms_in_a_cell": {"O": 72, "Si": 18, "Zr": 18}, "density_g_per_cm3": 3.84, "r²SCAN_permittivity_at_Γ_as_a_median_of_three_cells": {"static": 10.43, "optical": 3.29}, "gap_at_Γ_eV": {"r²SCAN": 4.34, "r²SCAN+rVV10": 4.32, "PBEsol": 3.81, "HSE06": 5.51, "DD-PBE0": 6.78}}, "definitions": "An energy of solution is that of moving one atom from its own crystal (fcc La, relaxed in each semilocal method on a dense mesh), or from the vacuum, to the lowest site found in a cell. Any electrons go to or from the middle of that method's gap. A real contact sets another Fermi level, and each eV higher adds the charge × 1 eV, so a negative energy needn't mean that the metal dissolves. A charge is the whole cell's, and needn't be the guest's oxidation state. Its images are corrected by Kumagai and Oba's scheme. Charges from 0 to +3 were tried. A learned potential relaxed over 100 starts in a cell, in its voids and its bonds, and at each charge r²SCAN relaxed the lowest few and some others. In cell 1 r²SCAN also started from low sites found there for Rh, Mo and Au. In cell 2 r²SCAN also started from low sites found there for Au, Mo and Rh. The guest replaces no atom, so a slow reaction with the film could end lower. A charge has values only if r²SCAN leaves no loose electron, hole or spin in the film in at least half of the cells, though the film's own bonds may take up or give a pair of electrons. A level under 0 or over the gap lies in a band. Two of the film's atoms count as bonded up to 0.33 Å over their covalent radii's sum, unless both are Si, Ge, B or P and they share two or more N, O or C neighbours. A bond is listed as broken or made only if their distance also changes by over 0.5 Å, and a metal's contacts with metals, Si or Ge aren't listed.", "stablest_charge_at_mid-gap": {"r²SCAN": "+3", "r²SCAN+rVV10": "+3", "PBEsol": "+3", "HSE06": "+3", "DD-PBE0": "+3"}, "its_mean_energy_of_solution_eV": {"from_its_crystal": {"r²SCAN": -5.88, "r²SCAN+rVV10": -6.14, "PBEsol": -5.37}, "from_the_free_atom": {"r²SCAN": -9.81, "r²SCAN+rVV10": -10.35, "PBEsol": -10.12, "HSE06": -10.06, "DD-PBE0": -10.32}}, "references'_moments_μB": {"the_free_atom": {"r²SCAN": 3.0, "r²SCAN+rVV10": 3.0, "PBEsol": 1.0, "HSE06": 1.0, "DD-PBE0": 1.0}}, "mean_charge_levels_over_the_valence_edge_eV": {"r²SCAN": {"+3/+2": 3.05}, "r²SCAN+rVV10": {"+3/+2": 3.02}, "PBEsol": {"+3/+2": 2.93}, "HSE06": {"+3/+2": 4.06}, "DD-PBE0": {"+3/+2": 4.8}}, "methods_agree_on": {"the_stablest_charge": true, "the_sign_from_its_crystal": true, "the_sign_from_the_free_atom": true}, "by_charge": {"+2": {"mean_from_its_crystal_eV": {"r²SCAN": -5.0, "r²SCAN+rVV10": -5.28, "PBEsol": -4.35}, "mean_from_the_free_atom_eV": {"r²SCAN": -8.93, "r²SCAN+rVV10": -9.5, "PBEsol": -9.09, "HSE06": -8.76, "DD-PBE0": -8.91}, "r²SCAN_lowest_sites": {"cell 1": {"from_its_crystal_eV": -5.07, "charge_correction_in_that_eV": 0.72, "film's_bonds_changed": {"broken": {"Zr–O": 4, "Si–O": 1}, "made": {"Zr–O": 5}}, "neighbours_Å": "O 2.37, O 2.41, O 2.55, O 2.65, O 2.69, O 2.70, O 2.98", "guest's_Bader_charge_e": 2.32, "cell's_moment_μB": 1.0, "guest's_Hirshfeld_moment_μB": 0.01, "highest_filled_level": {"over_the_film's_valence_edge_eV": 1.12, "share_on_the_guest": 0.01}, "atoms_within_3.6_Å_of_the_guest_xyz": "O 0.90 -0.97 1.97; O 0.10 -2.32 -0.65; O -0.24 -0.70 -2.44; O -2.14 0.83 1.33; O 2.66 -0.43 0.02; O 1.63 2.12 0.34; O 0.91 1.52 -2.40; Si 0.98 0.05 -3.14; O -3.32 -0.54 -0.64; Si 0.04 -0.91 3.37; O -2.18 2.31 -1.63; O -0.73 0.54 3.47"}, "cell 2": {"from_its_crystal_eV": -4.93, "charge_correction_in_that_eV": 0.86, "film's_bonds_changed": {"broken": {"Zr–O": 1}, "made": {"Zr–O": 2}}, "neighbours_Å": "O 2.44, O 2.45, O 2.45, O 2.47, O 2.48, O 2.58", "guest's_Bader_charge_e": 2.3, "cell's_moment_μB": 1.0, "guest's_Hirshfeld_moment_μB": 0.01, "atoms_within_3.6_Å_of_the_guest_xyz": "O -0.55 2.01 1.26; O -2.06 -1.20 -0.54; O 1.18 -1.13 -1.82; O -0.04 -1.48 1.97; O 1.76 0.42 1.69; O -1.45 1.20 -1.77; Zr 0.49 0.01 3.43; O 0.13 3.38 -0.80; Si 0.16 3.40 0.79; Si 2.35 -0.25 -2.59"}}}, "+3": {"mean_from_its_crystal_eV": {"r²SCAN": -5.88, "r²SCAN+rVV10": -6.14, "PBEsol": -5.37}, "mean_from_the_free_atom_eV": {"r²SCAN": -9.81, "r²SCAN+rVV10": -10.35, "PBEsol": -10.12, "HSE06": -10.06, "DD-PBE0": -10.32}, "r²SCAN_lowest_sites": {"cell 1": {"charge_correction_in_that_eV": 1.55, "film's_bonds_changed": {"broken": {"Zr–O": 5}, "made": {"Zr–O": 4}}, "neighbours_Å": "O 2.29, O 2.44, O 2.56, O 2.61, O 2.73, O 2.83, O 3.05", "guest's_Bader_charge_e": 2.3, "cell's_moment_μB": 0, "atoms_within_3.6_Å_of_the_guest_xyz": "O 0.78 -1.96 -0.90; O -1.55 1.48 1.16; O -2.37 0.15 -0.97; O 0.15 -0.20 -2.59; O 2.28 0.44 -1.45; O 1.89 -0.37 2.07; O -1.72 -2.36 0.86; Si 1.45 0.68 -2.88; O 2.06 2.63 -0.14; O 0.09 1.26 3.10; Si 0.84 -0.20 3.32; O -0.29 -1.37 3.17; Si -1.33 1.90 2.72"}, "cell 2": {"from_its_crystal_eV": -5.92, "charge_correction_in_that_eV": 1.72, "film's_bonds_changed": {"broken": {"Zr–O": 5}, "made": {"Zr–O": 5}}, "neighbours_Å": "O 2.33, O 2.44, O 2.50, O 2.51, O 2.53, O 2.53", "guest's_Bader_charge_e": 2.3, "cell's_moment_μB": 0, "atoms_within_3.6_Å_of_the_guest_xyz": "O -1.98 -1.16 -0.42; O 1.16 -1.24 -1.75; O -0.33 2.03 1.43; O 1.85 0.30 1.66; O -1.40 1.29 -1.66; O -0.04 -1.38 2.12; Si 2.20 -0.26 -2.56; Zr 0.58 0.25 3.38; O 0.25 3.41 -0.68; Zr -2.59 -0.25 -2.33; O 1.24 0.88 -3.21; Si 0.27 3.45 0.91"}}}}, "charges_with_no_value": {"0": "In r²SCAN an electron lies in the film, away from the guest, in most or all of the cells.", "+1": "In r²SCAN an electron lies in the film, away from the guest, in most or all of the cells."}, "doubts": ["Some of these results are doubtful; see the notes after them."], "notes_on_the_results": {"doubts": ["At charge +2 in cell 2, in r²SCAN, r²SCAN+rVV10, PBEsol, HSE06 and DD-PBE0, an electron lies in the film, away from the guest."]}, "run_times": ["the guest's starting places, by geometry alone, 2 runs: 20 s each on 4 vCPUs (Intel Xeon).", "relaxations with a learned potential, and not DFT, 16 runs (109 atoms): 7 to 25 s each on one shared H100.", "relaxations at each charge, in r²SCAN at the searches' cutoff, in our DFT code, 2 runs (109 atoms): 931 to 1,206 s each on 16 vCPUs (Intel Xeon 6975P-C).", "relaxations at each charge, in r²SCAN at the searches' cutoff, in our DFT code, 6 runs (109 atoms): 135 to 641 s each on 4 vCPUs (AMD EPYC 9755).", "single points in r²SCAN, then r²SCAN+rVV10, then PBEsol, with the search for lower states, in our DFT code, 6 runs (108 to 109 atoms): 109 to 215 s each on 8 vCPUs (AMD EPYC, AMD EPYC 9755).", "single points in HSE06, then DD-PBE0, with the search for lower states, in our DFT code, 2 runs (108 atoms): 16 to 18 s each on one H200.", "relaxations of the film with the guest taken out, in r²SCAN at the searches' cutoff, in our DFT code, 2 runs (108 atoms): 146 to 861 s each on 4 vCPUs (AMD EPYC 9755, Intel Xeon).", "single points in r²SCAN, with the search for lower states, in our DFT code, 2 runs (108 atoms): 62 to 80 s each on 8 vCPUs (AMD EPYC 9755).", "single points in HSE06, then DD-PBE0, with the search for lower states, in our DFT code, 4 runs (109 atoms): 17 to 36 s each on one H100.", "the free atom in r²SCAN, in our DFT code (1 atoms): 119 s on 8 vCPUs (AMD EPYC).", "the free atom in r²SCAN+rVV10, in our DFT code (1 atoms): 150 s on 8 vCPUs (AMD EPYC).", "the free atom in PBEsol, in our DFT code (1 atoms): 238 s on 8 vCPUs (AMD EPYC).", "the free atom in HSE06, in our DFT code (1 atoms): 66 s on 8 vCPUs (AMD EPYC).", "the free atom in DD-PBE0, in our DFT code (1 atoms): 116 s on 8 vCPUs (AMD EPYC).", "the guest's own crystal, relaxed in r²SCAN, in our DFT code (1 atoms): 37 s on 8 vCPUs (AMD EPYC).", "the guest's own crystal, relaxed in r²SCAN+rVV10, in our DFT code (1 atoms): 22 s on 8 vCPUs (AMD EPYC).", "the guest's own crystal, relaxed in PBEsol, in our DFT code (1 atoms): 11 s on 8 vCPUs (AMD EPYC)."]}